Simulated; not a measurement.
{"formula": "Al2Si2O7", "space_group": "C2/c", "property": "point defect", "of": {"defect": "interstitial O"}, "method": {"name": "r²SCAN supercell at one k-point, searched from several starting structures in PBEsol, relaxed in VASP, given its energies by single points in our DFT code, corrected for its size, and set against HSE06's band edges", "program": "VASP 6.6.1 for the supercells' structures, with our DFT code for their energies, our DFT code for the band edges and the permittivity, our DFT code for the search for higher spins, and pydefect 0.10.1 for the correction", "known_error": "This sort of defect wasn't checked systematically, but donors' levels deeper than 0.1 eV were 0.4 eV from measured ones on average, and anion vacancies' 0.6 eV; formation energies were 0.5 eV off for Schottky and Frenkel pairs, nearly all in halides, and a like calculation of neutral oxygen vacancies was 0.8 eV off. All those tests but the oxygen vacancies' had VASP's energies for the supercells, and not our DFT code's. For those energies the cells weren't relaxed again in our DFT code, which would usually change the energies only slightly. A capture's relaxation and emission peak are more sensitive to that."}, "notes": ["Charges from +2 to −2 were calculated, in a supercell of 88 atoms whose images lie 9.5 Å apart. There, at one mean-value k-point, away from Γ, VASP relaxed 17 defect structures with PBEsol, and then, with r²SCAN, the best at each charge that the defect held. A relaxation stops, often at its first step in the second functional, once it is predicted to gain under 4 meV more in the first or 8 meV in the second, and that gain is counted. One that runs out of steps may have up to 50 meV left. The size correction (after Kumagai and Oba) uses a static permittivity of 5.7 to 7.1 by axis.", "The remaining notes are on the crystal's structure and ground state.", "The gap in r²SCAN is typically 20 to 30% too narrow, by our tests."], "structure": {"cell": {"a": 6.91, "b": 7.656, "c": 9.4, "beta": 111.5}, "sites": [["Al", "8f", 0.1753, 0.0743, 0.4782], ["Si", "8f", 0.2386, 0.2533, 0.7953], ["O", "4e", 0, 0.6817, 0.25], ["O", "8f", 0.1078, 0.0901, 0.1055], ["O", "8f", 0.2144, 0.4209, 0.106], ["O", "8f", 0.2192, 0.2685, 0.366]], "relaxed_in": "r²SCAN", "starting_structure": "a calculated one from the Materials Project"}, "values": {"host_band_gap_eV": 7.19, "stable_charges": [2, 1, 0, -1, -2], "transition_levels": [{"charges": "+2/+1", "above_valence_band_eV": 0.65, "below_conduction_band_eV": 6.54}, {"charges": "+1/0", "above_valence_band_eV": 1.79, "below_conduction_band_eV": 5.4}, {"charges": "0/-1", "above_valence_band_eV": 3.1, "below_conduction_band_eV": 4.09}, {"charges": "-1/-2", "above_valence_band_eV": 3.9, "below_conduction_band_eV": 3.29}], "formation_energy_with_fermi_level_at_valence_band_top_eV": {"+2": null, "+1": 1.43, "0": 3.22, "-1": 6.32, "-2": 10.21}, "formation_energy_with_fermi_level_in_mid_gap_eV": 2.72, "growth_for_these_energies": {"favours_the_defect": "most", "chemical_potentials_from_elements_at_0_K_eV": {"O": -1.1}, "in_equilibrium_with": ["the phases into which the crystal would decompose, in its place", "O₂ gas at 1000 K and 1 bar"]}, "opposite_growth": {"chemical_potentials_from_elements_at_0_K_eV": {"O": -4.53}, "in_equilibrium_with": ["the phases into which the crystal would decompose, in its place", "elemental Si", "solid SiO₂ from the Materials Project"], "adds_to_formation_energy_eV": 3.43}, "unpaired_electrons": {"+2": 2, "+1": 1, "0": 0, "-1": 1, "-2": 0}, "capture_of_a_carrier": {"charge_before": -2, "captures": "hole", "zero_phonon_line_eV": 3.9, "relaxation_energy_eV": 2.04, "mean_phonon_energy_meV": null, "huang_rhys_factor": null, "classical_barrier_to_nonradiative_capture_eV": null, "emission_peak_if_radiative_eV": 1.86, "emission_width_at_300_K_eV": 0.83}}, "ground_state": {"method": "r²SCAN", "program": "our DFT code", "energy_above_hull_meV_per_atom": 8, "magnetic_order": "none"}, "notes_on_the_results": {"notes": ["Aligned by the mean electrostatic potential, HSE06's valence-band top lies 0.89 eV below r²SCAN's, and its conduction-band bottom 0.22 eV above r²SCAN's, whose gap is 6.07 eV with the supercell's settings. Unless it is said below, a deep level stays put while those edges move, so its depth changes by that edge's shift.", "The formation energies and levels are from single points in our DFT code with r²SCAN, at the same k-point, on the structures that VASP relaxed: the perfect cell's and the defect's at charges of +2, +1, 0, −1 and −2. The elements' energies are our DFT code's too, as the chemical potentials are. The structures, the spins, the orbitals that decide which states count and the relaxation that follows a capture are VASP's. So are r²SCAN's own gap and band edges above, and the energy by which the perfect crystal traps a carrier, which therefore compares only roughly with the energies here.", "At a charge of −2, it has 2 Si at 1.87 Å, 2 Al at 2.06 to 2.10 Å and 1 O at 2.26 Å. At a charge of −1, with one unpaired electron and 72% of the atoms' spin on one O, it has 2 Al at 1.93 Å and 2 O at 2.29 Å, and 2 O atoms have moved 0.7 Å away from it. At a charge of 0, it has 1 O at 1.57 Å and 1 Al at 1.86 Å. At a charge of +1, with one unpaired electron and 92% of the atoms' spin on two O, it has 1 O at 1.34 Å, and one Si atom has moved 0.8 Å away from it. At a charge of +2, with two unpaired electrons and 86% of the atoms' spin on two O, it has 1 O at 1.24 Å, and one Si atom has moved 1.1 Å away from it.", "These energies put the crystal 8 meV per atom above its competing phases of other formulas, which is within the functional's error, so it is taken as level with them, which narrows the chemical potentials' range or fixes them. From its element at 0 K, whatever else that would form, it costs 1.10 eV less.", "Where a closed shell's last filled and first empty orbitals lay close in energy and were at least partly localised, our DFT code relaxed it in r²SCAN both without spin and as a triplet. For the charge of +2, where they lay 0.31 eV apart, the triplet was then relaxed in VASP too, and there it lies 0.44 eV lower than the closed shell, and so takes its place. No state with opposed spins and no net moment was sought.", "At a charge of −2 the defect can capture a hole from the valence-band top, which frees 3.90 eV. The atoms then move, and give 2.04 eV to phonons, so the emission peaks at 1.86 eV. Of that relaxation, 0.37 eV is the correction for the cell's size, mostly for the ions' polarisation beyond it. The motion and its forces are only those within the cell. By the forces that set off that motion, the phonons' mean energy is 39 meV, and so the Huang–Rhys factor is 53. That makes the band 0.66 eV wide at half its height in the cold, and 0.83 eV at 300 K. The two states' parabolas cross 0.43 eV up, which is the classical barrier to capture without light. Any error in HSE06's gap passes into these energies. The atoms' path between the two charges isn't known, so the phonons' energy, the Huang–Rhys factor and the barrier can't be trusted. The hole is taken from its band's edge, though by this method it first traps itself in this crystal, by 0.95 eV, which would lower the zero-phonon line by as much. In our tests in GaN, this method's emission peaks were 0.15 to 0.9 eV too low.", "O₂ is taken as no richer than at 1000 K and 1 bar, and all else is at 0 K. With the Fermi level less than 2.08 eV below the conduction-band bottom its energy is below zero, so it would form until it had pushed the Fermi level back.", "The level (+2/+1) lies inside r²SCAN's own valence band, and would leave the gap if it moved with that edge to HSE06's. By this method, the last hole at a charge of +2 is bound hardly more deeply, if at all, than one that traps itself in the perfect crystal, which gains 0.95 eV with its self-interaction avoided. So it may belong or pass to the host, and that charge may not be stable. Each charge's spin was chosen at a k-point that splits degenerate levels, and in PBEsol unless another came close there or a triplet was run as above, so a higher one may be the true one. Only its likeliest places were calculated, so a lower one may have been missed. Only the nearest neighbours are listed, so longer bonds may be left out. HSE06 often makes so wide a gap too narrow, by a few tenths of an eV or, in the widest, by over 2 eV, so levels may lie further from one edge or both than is given, and one just inside the true gap may be missed. The edges' error also passes into the formation energies of charged states, and of those with a shallow or localised carrier.", "At one or more charges, the potentials at the distant atoms, on which the correction for the supercell's size is aligned, disagree among themselves. So that correction is unusually uncertain there, and the values that it's likeliest to spoil aren't given."]}, "run_times": {"this_property": ["Our DFT code, r²SCAN single point, 7 runs: from 8 s (22 atoms, 45 k-points) to 1.8 min (89 atoms, 1 k-point, spin-polarised, charged cell) on 4 vCPUs, summing to 6.7 min.", "Our DFT code, HSE06 single point (22 atoms, 30 k-points): 32 s on 16 vCPUs (AMD EPYC).", "Our DFT code, r²SCAN single point with band energies (22 atoms, 108 k-points, bands at 4 k-points): 6 s on 16 vCPUs (AMD EPYC).", "Our DFT code, r²SCAN DFPT Γ-point phonons, permittivity and Born charges with their ground state (22 atoms, 45 k-points, further k-points of its own for the field's response): 4 s on one H100 GPU.", "pydefect, finite-size charge corrections, 20 runs: 2 to 4 s each on 4 vCPUs (AMD EPYC), summing to 48 s.", "Our DFT code, r²SCAN relaxation of a supercell's atoms, to compare its spins, 2 runs (89 atoms, 1 k-point): 71 s (3 steps) and 5.3 min (spin-polarised, 11 steps) on 4 vCPUs (Intel Xeon).", "Its runs, timed or not, include those on the perfect crystal, and any on an element, but not those behind its hull of competing phases."]}}